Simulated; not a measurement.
{"formula": "Sr2MgAu4Si3", "space_group": "P-4m2", "property": "Mössbauer parameters", "of": {"nucleus": "197Au"}, "method": {"name": "r²SCAN", "program": "dft", "known_error": "Those of linear gold(I) were 11 to 38% too small, and those of square-planar gold(III) up to 1.9 mm/s off, most of all where the measured one is near zero."}, "notes": ["Spin–orbit coupling is left out, which can move the gradients at and beside Au. In our tests it moved some heavy elements' by next to nothing, and Bi's in Bi₂Se₃ by over half.", "The line was fitted to shifts from −1.47 to +2.45 mm/s, so one outside that range may be further off."], "structure": {"cell": {"a": 4.409, "c": 10.573}, "sites": [["Sr", "2g", 0, 0.5, 0.2587], ["Mg", "1a", 0, 0, 0], ["Au", "1c", 0.5, 0.5, 0.5], ["Au", "1d", 0, 0, 0.5], ["Au", "2g", 0, 0.5, 0.8622], ["Si", "1b", 0.5, 0.5, 0], ["Si", "2g", 0, 0.5, 0.6281]], "relaxed_in": "r²SCAN", "starting_structure": "a calculated one from the Alexandria database"}, "values": {"sites": {"Au1": {"isomer_shift_mm_per_s": null, "quadrupole_splitting_mm_per_s": -0.54, "Vzz_1e21_V_per_m2": -5.11, "asymmetry": 0, "Vzz_axis": "along c"}, "Au2": {"isomer_shift_mm_per_s": null, "quadrupole_splitting_mm_per_s": -0.23, "Vzz_1e21_V_per_m2": -2.14, "asymmetry": 0, "Vzz_axis": "along c"}, "Au3": {"isomer_shift_mm_per_s": null, "quadrupole_splitting_mm_per_s": 2.82, "Vzz_1e21_V_per_m2": 26.6, "asymmetry": 0.06, "Vzz_axis": "at right angles to c"}}}, "ground_state": {"method": "r²SCAN", "program": "dft", "energy_above_hull_meV_per_atom": 41, "magnetic_order": "none"}, "notes_on_the_results": {"notes": ["The parameters are for atoms at rest. Velocities are for the γ ray of 77.3 keV. The splitting has the sign of eQVzz, for the ground level's tabulated quadrupole moment Q of +547 mb (Stone, IAEA, INDC(NDS)-0833, 2021). A site's number counts its element's sites in the structure's order.", "At Au1 the isomer shift comes out as +2.84 mm/s.", "At Au2 the isomer shift comes out as +2.78 mm/s.", "At Au3 the isomer shift comes out as +5.03 mm/s.", "By Löwdin's projections in the DFT code, Au1's d orbitals hold 9.58 electrons, and dxy + dx²−y² − (dxz + dyz)/2 − dz² is +0.02, with z along the axis of Vzz; Au2's d orbitals hold 9.58 electrons, and dxy + dx²−y² − (dxz + dyz)/2 − dz² is +0.01, with z along the axis of Vzz; Au3's d orbitals hold 9.62 electrons, and dxy + dx²−y² − (dxz + dyz)/2 − dz² is −0.04, with z along the axis of Vzz. These counts move charge from anions to cations, so they compare only between sites with like neighbours, and to about 0.03 electron. A positive imbalance makes Vzz more positive, but uneven p orbitals, which aren't counted, often outweigh it.", "The isomer shift is against a source in Pt, from the density at the nucleus by a straight line that is fitted to the measured shifts of 12 sites. It misses those by nearly a fifth of their range, so the shift isn't given as a value."]}, "run_times": {"this_property": ["r²SCAN single point with electric field gradients (10 atoms, 1,960 k-points): 2.8 min on 4 vCPUs (Intel Xeon).", "r²SCAN single point with electric field gradients on a coarser k-mesh as a check (10 atoms, 968 k-points): 95 s on 4 vCPUs (Intel Xeon).", "r²SCAN single point (10 atoms, 432 k-points): 33 s on 4 vCPUs (AMD EPYC).", "Together these used 20 vCPU-minutes."]}}